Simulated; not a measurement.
{"material": "RhSn on ZnO(10-10)", "family": "contacts to zinc oxide and gallium oxide", "design": {"semiconductor": "ZnO", "face": "(10-10)", "contact": "RhSn"}, "name": "RhSn on ZnO(10-10)", "semiconductor": "ZnO", "semiconductor_face": "(10-10)", "contact": "RhSn", "contact_structure": "relaxed from COD 1538742", "contact_space_group": "P2_13", "spin": "none, so any magnetic order is left out", "terminating_element": null, "segregated_element": null, "method": "Periodic cells of alternating semiconductor and contact, each with two interfaces and its own orientation of the contact, which takes the strain. The learned potential PET-MAD chose each cell's endings and arrangement. Our DFT code then relaxed all but the semiconductor's middle in r²SCAN (PAW, 480 eV). A barrier joins r²SCAN's Fermi level to the bulk's HSE06 band edges through the electrostatic potential in that middle, with spin–orbit coupling in the valence edge. It and the interface energy are means of the cell's two interfaces. The interface energy is against the bulk semiconductor and the strained contact, whose strain energy is the learned potential's, at the chemical potentials given, which are in the middle of any range that is left free, and against the pure element for any added atoms. That with no reservoir has each cell at the potentials that favour it least, of those that the two crystals allow. A relaxation has settled once its forces are under 0.12 eV/Å and the next step promises under 0.03 eV, or once they are under 0.35 eV/Å and two steps have gained under 0.03 eV.", "check_against_measurements": {"summary": "This method failed its comparison with measurements on such contacts. Against published electron barriers of 28 contacts on ZnO and β-Ga₂O₃, it was 0.57 eV off (root mean square), and 0.28 eV too low on average. The difference between two contacts was 0.75 eV off, which is worse than the 0.25 eV of predicting none, as it makes barriers vary with the metal far more than measured ones do. Compounds and interface energies are unchecked. That comparison came before the search was made to favour stoichiometric faces, and a rerun of most of its cases was still worse than predicting none. The calculated gaps of ZnO and β-Ga₂O₃ are only 2.50 and 4.19 eV, against a measured 3.35 (as quoted in Allen's thesis, University of Canterbury, 2008) and 4.88 (as quoted by Mock et al., Physical Review B 96, 245205, 2017), so hole barriers are probably too low. So these values are this method's, and aren't known to be a real contact's.", "properties": {}}, "notes": ["every interface is clean and at 0 K; the search lets the outer 3 to 4 Å of each crystal mix, which for a reactive metal can take up most or all of the contact, as that may be only 11 Å thick", "the search is short and can miss the lowest arrangement, and the barriers have no image lowering or band bending", "the k-mesh is shifted to leave out the zone's centre, so states at a band's very edge aren't sampled; a negative barrier means that the Fermi level lies in the band, and its size is rough", "VASP supplied the band edges' small steps from the k-mesh to the true extrema, and the spin–orbit shift", "in choosing the cells, any more or less O than a stoichiometric face has was priced at whichever end of the semiconductor's range of chemical potentials favours it least"], "caution": "Some of these results are doubtful; see the notes after them.", "electron_barrier_eV": 0.17, "hole_barrier_eV": 2.33, "hse06_band_gap_eV": 2.5, "interface_energy_J_per_m2": 1.16, "interface_energy_with_no_reservoir_J_per_m2": 1.28, "values_are": "means over the cells", "cells_without_a_result": 0, "barrier_standard_error_eV": 0.19, "barrier_standard_error_is": "from the 0.27 eV by which such a contact's cells usually scatter", "chemical_potentials_against_the_elements_eV": {"Zn": -1.64, "O": -1.64, "Rh": -0.52, "Sn": -0.52}, "cells": [{"contact_face": "(100)", "contact_strains_percent": [1.4, -5.7], "area_angstrom2": 50.8, "formula": "O48Rh22Sn24Zn48", "electron_barrier_eV": 0.04, "hole_barrier_eV": 2.46, "interface_energy_J_per_m2": 1.09, "k_mesh": [6, 4, 1], "largest_force_eV_per_angstrom": 0.108, "relaxation_settled": true, "thickest_mixed_layer_angstrom": 0.0, "contact_atoms": 46, "contact_atoms_over_3.6_angstrom_from_the_semiconductors": 32, "structure_from_the_learned_potential": {"lattice_angstrom": [[0.0, 5.226, 0.0], [-9.716, 0.0, 0.0], [0.883, 0.01, 38.374]], "species": ["Sn", "Sn", "Rh", "Rh", "Rh", "Rh", "Sn", "Sn", "Rh", "Sn", "Sn", "Zn", "Zn", "O", "O", "Zn", "O", "O", "Zn", "O", "O", "Zn", "Zn", "Zn", "O", "Zn", "Zn", "O", "O", "O", "O", "O", "Zn", "Zn", "Zn", "Zn", "O", "Zn", "O", "Zn", "O", "Zn", "O", "Zn", "O", "Zn", "O", "Zn", "O", "Zn", "O", "Zn", "O", "Zn", "O", "Zn", "O", "Zn", "O", "Zn", "O", "Zn", "O", "Zn", "O", "Zn", "O", "Zn", "O", "Zn", "O", "Zn", "O", "Zn", "O", "Zn", "O", "Zn", "O", "Zn", "O", "Zn", "O", "Zn", "Zn", "Zn", "O", "O", "O", "O", "O", "Zn", "Zn", "O", "Zn", "Zn", "Zn", "O", "O", "Zn", "O", "O", "Zn", "O", "O", "Zn", "Zn", "Sn", "Sn", "Rh", "Sn", "Sn", "Rh", "Rh", "Rh", "Rh", "Sn", "Sn", "Sn", "Sn", "Rh", "Rh", "Rh", "Rh", "Sn", "Sn", "Sn", "Sn", "Rh", "Rh", "Rh", "Rh", "Sn", "Sn", "Sn", "Sn", "Rh", "Rh", "Rh", "Rh", "Sn", "Sn"], "cartesian_positions_angstrom": [[-7.356, 3.748, -14.795], [-2.484, 3.775, -14.758], [-0.108, 2.716, -14.736], [-4.986, 2.745, -14.711], [-8.775, 0.067, -13.106], [-4.013, 0.169, -13.099], [-6.431, 1.066, -13.048], [-1.544, 1.064, -12.89], [-1.524, 3.654, -12.238], [-4.055, 2.859, -12.222], [-8.75, 2.781, -12.186], [-4.816, 5.265, -10.514], [-8.15, 5.231, -10.451], [-4.824, 3.195, -10.286], [-8.14, 3.198, -10.188], [-1.634, 5.204, -10.098], [-1.622, 3.259, -10.052], [-6.472, 0.556, -9.507], [-6.465, 2.538, -9.392], [-3.298, 0.617, -9.328], [-9.682, 0.614, -9.317], [-3.245, 2.58, -9.217], [-0.02, 2.576, -9.19], [-6.475, 5.199, -7.575], [-6.469, 3.212, -7.546], [-3.268, 5.212, -7.431], [-9.696, 5.211, -7.419], [-3.256, 3.238, -7.4], [-9.706, 3.239, -7.375], [-8.051, 0.617, -6.568], [-4.904, 0.617, -6.564], [-1.626, 0.623, -6.55], [-8.05, 2.599, -6.52], [-4.899, 2.596, -6.515], [-1.628, 2.602, -6.483], [-4.865, 0.008, -4.668], [-4.862, 3.252, -4.675], [-1.62, 0.008, -4.654], [-1.62, 3.259, -4.649], [-8.09, 0.008, -4.67], [-8.091, 3.252, -4.676], [-6.478, 2.62, -3.74], [-6.478, 0.64, -3.74], [-3.239, 2.62, -3.74], [-3.239, 0.64, -3.74], [0.0, 2.62, -3.74], [0.0, 0.64, -3.74], [-3.239, 0.008, -1.87], [-3.239, 3.253, -1.87], [0.0, 0.008, -1.87], [0.0, 3.253, -1.87], [-6.478, 0.008, -1.87], [-6.478, 3.253, -1.87], [-4.858, 2.62, -0.935], [-4.858, 0.64, -0.935], [-1.619, 2.62, -0.935], [-1.619, 0.64, -0.935], [-8.097, 2.62, -0.935], [-8.097, 0.64, -0.935], [-1.619, 0.008, 0.935], [-1.619, 3.253, 0.935], [-8.097, 0.008, 0.935], [-8.097, 3.253, 0.935], [-4.858, 0.008, 0.935], [-4.858, 3.253, 0.935], [-3.239, 2.62, 1.87], [-3.239, 0.64, 1.87], [0.0, 2.62, 1.87], [0.0, 0.64, 1.87], [-6.478, 2.62, 1.87], [-6.478, 0.64, 1.87], [0.0, 0.008, 3.74], [0.0, 3.253, 3.74], [-6.478, 0.008, 3.74], [-6.478, 3.253, 3.74], [-3.239, 0.008, 3.74], [-3.239, 3.253, 3.74], [-1.619, 2.623, 4.656], [-1.618, 0.647, 4.648], [-8.091, 2.622, 4.669], [-8.093, 0.64, 4.673], [-4.865, 2.622, 4.671], [-4.864, 0.64, 4.674], [-1.611, 5.22, 6.484], [-8.057, 5.213, 6.515], [-4.906, 5.216, 6.519], [-1.612, 3.241, 6.55], [-8.05, 3.234, 6.564], [-4.905, 3.235, 6.568], [-3.249, 0.633, 7.373], [-9.699, 0.631, 7.398], [-3.259, 2.606, 7.42], [-9.687, 2.606, 7.433], [-6.485, 0.604, 7.545], [-6.479, 2.591, 7.575], [-3.22, 5.199, 9.189], [-9.71, 5.201, 9.217], [-3.274, 3.237, 9.317], [-9.657, 3.237, 9.329], [-6.489, 5.157, 9.391], [-6.485, 3.175, 9.505], [-1.617, 0.656, 10.047], [-1.608, 2.603, 10.1], [-4.818, 0.597, 10.187], [-8.13, 0.589, 10.281], [-4.807, 2.629, 10.448], [-8.14, 2.657, 10.511], [-4.188, 0.174, 12.179], [-8.888, 0.252, 12.221], [-1.702, 1.046, 12.234], [-1.68, 3.682, 12.896], [-6.516, 3.677, 13.047], [-4.169, 2.69, 13.098], [-8.933, 2.784, 13.099], [-7.957, 0.138, 14.708], [-3.121, 0.109, 14.731], [-0.745, 1.167, 14.755], [-5.59, 1.14, 14.788], [-3.148, 2.813, 15.688], [-8.028, 2.798, 15.703], [-5.553, 3.812, 15.792], [-0.678, 3.849, 15.774], [-1.657, 1.241, 17.319], [-6.522, 1.236, 17.33], [-4.042, 0.195, 17.378], [-8.906, 0.194, 17.397], [-1.611, 3.771, 18.336], [-6.472, 3.772, 18.347], [-4.091, 2.727, 18.424], [-8.947, 2.729, 18.444], [-3.115, 0.115, 19.925], [-7.972, 0.114, 19.945], [-5.591, 1.16, 20.023], [-0.736, 1.159, 20.034], [-3.157, 2.807, 20.973], [-8.022, 2.809, 20.991], [-5.541, 3.85, 21.038], [-0.691, 3.855, 21.05], [-1.67, 1.241, 22.596], [-6.511, 1.205, 22.575], [-4.036, 0.189, 22.671], [-8.917, 0.205, 22.682]]}, "structure_relaxed_in_r2scan": {"lattice_angstrom": [[0.0, 5.226, 0.0], [-9.716, 0.0, 0.0], [0.902, -0.007, 38.392]], "species": ["Sn", "Sn", "Rh", "Rh", "Rh", "Rh", "Sn", "Sn", "Rh", "Sn", "Sn", "Zn", "Zn", "O", "O", "Zn", "O", "O", "Zn", "O", "O", "Zn", "Zn", "Zn", "O", "Zn", "Zn", "O", "O", "O", "O", "O", "Zn", "Zn", "Zn", "Zn", "O", "Zn", "O", "Zn", "O", "Zn", "O", "Zn", "O", "Zn", "O", "Zn", "O", "Zn", "O", "Zn", "O", "Zn", "O", "Zn", "O", "Zn", "O", "Zn", "O", "Zn", "O", "Zn", "O", "Zn", "O", "Zn", "O", "Zn", "O", "Zn", "O", "Zn", "O", "Zn", "O", "Zn", "O", "Zn", "O", "Zn", "O", "Zn", "Zn", "Zn", "O", "O", "O", "O", "O", "Zn", "Zn", "O", "Zn", "Zn", "Zn", "O", "O", "Zn", "O", "O", "Zn", "O", "O", "Zn", "Zn", "Sn", "Sn", "Rh", "Sn", "Sn", "Rh", "Rh", "Rh", "Rh", "Sn", "Sn", "Sn", "Sn", "Rh", "Rh", "Rh", "Rh", "Sn", "Sn", "Sn", "Sn", "Rh", "Rh", "Rh", "Rh", "Sn", "Sn", "Sn", "Sn", "Rh", "Rh", "Rh", "Rh", "Sn", "Sn"], "cartesian_positions_angstrom": [[-7.375, 3.779, -14.792], [-2.496, 3.786, -14.776], [-0.115, 2.7, -14.744], [-5.001, 2.766, -14.705], [-8.77, 0.164, -13.041], [-4.012, 0.173, -13.077], [-6.414, 1.072, -13.077], [-1.561, 1.102, -12.903], [-1.55, 3.718, -12.256], [-4.064, 2.876, -12.228], [-8.784, 2.851, -12.216], [-4.805, 5.261, -10.526], [-8.145, 5.238, -10.47], [-4.811, 3.198, -10.27], [-8.144, 3.199, -10.204], [-1.623, 5.21, -10.128], [-1.611, 3.271, -9.987], [-6.466, 0.555, -9.506], [-6.467, 2.54, -9.412], [-3.292, 0.616, -9.328], [-9.673, 0.613, -9.315], [-3.238, 2.581, -9.212], [-0.005, 2.576, -9.184], [-6.472, 5.198, -7.597], [-6.47, 3.21, -7.546], [-3.265, 5.21, -7.454], [-9.693, 5.208, -7.44], [-3.259, 3.239, -7.376], [-9.697, 3.24, -7.352], [-8.046, 0.614, -6.564], [-4.903, 0.614, -6.561], [-1.623, 0.622, -6.546], [-8.043, 2.594, -6.523], [-4.902, 2.593, -6.522], [-1.625, 2.602, -6.492], [-4.864, 0.005, -4.681], [-4.864, 3.25, -4.666], [-1.62, 0.006, -4.668], [-1.62, 3.257, -4.64], [-8.09, 0.006, -4.683], [-8.089, 3.25, -4.666], [-6.478, 2.62, -3.74], [-6.478, 0.64, -3.74], [-3.239, 2.62, -3.74], [-3.239, 0.64, -3.74], [0.0, 2.62, -3.74], [0.0, 0.64, -3.74], [-3.239, 0.008, -1.87], [-3.239, 3.253, -1.87], [0.0, 0.008, -1.87], [0.0, 3.253, -1.87], [-6.478, 0.008, -1.87], [-6.478, 3.253, -1.87], [-4.858, 2.62, -0.935], [-4.858, 0.64, -0.935], [-1.619, 2.62, -0.935], [-1.619, 0.64, -0.935], [-8.097, 2.62, -0.935], [-8.097, 0.64, -0.935], [-1.619, 0.008, 0.935], [-1.619, 3.253, 0.935], [-8.097, 0.008, 0.935], [-8.097, 3.253, 0.935], [-4.858, 0.008, 0.935], [-4.858, 3.253, 0.935], [-3.239, 2.62, 1.87], [-3.239, 0.64, 1.87], [0.0, 2.62, 1.87], [0.0, 0.64, 1.87], [-6.478, 2.62, 1.87], [-6.478, 0.64, 1.87], [0.0, 0.008, 3.74], [0.0, 3.253, 3.74], [-6.478, 0.008, 3.74], [-6.478, 3.253, 3.74], [-3.239, 0.008, 3.74], [-3.239, 3.253, 3.74], [-1.619, 2.62, 4.668], [-1.618, 0.645, 4.639], [-8.09, 2.619, 4.681], [-8.091, 0.638, 4.665], [-4.865, 2.619, 4.683], [-4.866, 0.638, 4.665], [-1.612, 5.218, 6.491], [-8.052, 5.208, 6.521], [-4.911, 5.209, 6.522], [-1.614, 3.239, 6.545], [-8.051, 3.23, 6.56], [-4.908, 3.229, 6.563], [-3.256, 0.631, 7.35], [-9.694, 0.63, 7.374], [-3.261, 2.599, 7.44], [-9.688, 2.601, 7.453], [-6.483, 0.6, 7.544], [-6.482, 2.588, 7.596], [-3.231, 5.194, 9.181], [-9.714, 5.199, 9.21], [-3.279, 3.231, 9.314], [-9.66, 3.233, 9.327], [-6.484, 5.156, 9.41], [-6.486, 3.171, 9.504], [-1.625, 0.666, 9.983], [-1.612, 2.604, 10.127], [-4.808, 0.59, 10.201], [-8.14, 0.589, 10.266], [-4.806, 2.629, 10.468], [-8.146, 2.651, 10.524], [-4.166, 0.24, 12.212], [-8.885, 0.263, 12.224], [-1.684, 1.106, 12.251], [-1.672, 3.716, 12.899], [-6.536, 3.685, 13.072], [-4.18, 2.778, 13.036], [-8.938, 2.786, 13.072], [-7.949, 0.151, 14.701], [-3.12, 0.084, 14.738], [-0.738, 1.171, 14.769], [-5.576, 1.164, 14.787], [-3.144, 2.814, 15.701], [-8.017, 2.817, 15.71], [-5.538, 3.83, 15.8], [-0.666, 3.861, 15.779], [-1.652, 1.249, 17.324], [-6.504, 1.246, 17.336], [-4.032, 0.202, 17.393], [-8.893, 0.208, 17.398], [-1.599, 3.766, 18.348], [-6.462, 3.77, 18.356], [-4.083, 2.73, 18.435], [-8.934, 2.723, 18.442], [-3.118, 0.109, 19.942], [-7.969, 0.116, 19.949], [-5.589, 1.156, 20.028], [-0.736, 1.153, 20.035], [-3.158, 2.819, 20.986], [-8.02, 2.814, 20.991], [-5.547, 3.857, 21.048], [-0.684, 3.861, 21.059], [-1.668, 1.244, 22.602], [-6.513, 1.214, 22.583], [-4.034, 0.201, 22.676], [-8.907, 0.198, 22.683]]}}, {"contact_face": "(100)", "contact_strains_percent": [1.4, -5.7], "area_angstrom2": 50.8, "formula": "O48Rh24Sn25Zn48", "electron_barrier_eV": 0.29, "hole_barrier_eV": 2.21, "interface_energy_J_per_m2": 1.22, "k_mesh": [6, 4, 1], "largest_force_eV_per_angstrom": 0.088, "relaxation_settled": true, "thickest_mixed_layer_angstrom": 0.0, "contact_atoms": 49, "contact_atoms_over_3.6_angstrom_from_the_semiconductors": 37, "structure_from_the_learned_potential": {"lattice_angstrom": [[0.0, 5.226, 0.0], [-9.716, 0.0, 0.0], [3.443, -1.479, 39.928]], "species": ["Sn", "Rh", "Sn", "Rh", "Rh", "Rh", "Sn", "Sn", "Rh", "Rh", "Sn", "Sn", "Sn", "Zn", "Zn", "O", "Zn", "O", "O", "O", "Zn", "O", "O", "Zn", "Zn", "Zn", "O", "Zn", "O", "Zn", "O", "O", "O", "O", "Zn", "Zn", "Zn", "Zn", "O", "Zn", "O", "Zn", "O", "Zn", "O", "Zn", "O", "Zn", "O", "Zn", "O", "Zn", "O", "Zn", "O", "Zn", "O", "Zn", "O", "Zn", "O", "Zn", "O", "Zn", "O", "Zn", "O", "Zn", "O", "Zn", "O", "Zn", "O", "Zn", "O", "Zn", "O", "Zn", "O", "Zn", "O", "Zn", "O", "Zn", "O", "Zn", "Zn", "O", "O", "Zn", "O", "O", "Zn", "O", "Zn", "Zn", "O", "Zn", "O", "Zn", "O", "O", "Zn", "O", "Zn", "O", "O", "Zn", "Zn", "Sn", "Sn", "Rh", "Rh", "Sn", "Sn", "Rh", "Rh", "Sn", "Rh", "Rh", "Sn", "Sn", "Sn", "Rh", "Rh", "Rh", "Rh", "Sn", "Sn", "Sn", "Sn", "Rh", "Rh", "Rh", "Rh", "Sn", "Sn", "Sn", "Sn", "Rh", "Rh", "Rh", "Rh", "Sn", "Sn"], "cartesian_positions_angstrom": [[-9.073, 4.345, -15.603], [-8.315, 1.615, -15.599], [-4.439, 4.328, -15.562], [-3.488, 1.688, -15.551], [-0.862, 2.833, -14.181], [-6.262, 3.037, -14.09], [-2.076, 5.103, -13.963], [-6.998, 0.436, -13.492], [-4.498, 0.361, -13.004], [-9.495, 0.454, -12.711], [-8.477, 3.032, -12.506], [-4.502, 3.0, -12.256], [-1.853, 2.05, -11.93], [-8.179, 0.081, -10.453], [-4.835, 0.1, -10.446], [-8.139, 3.24, -10.353], [-1.49, 5.168, -10.292], [-4.859, 3.249, -10.179], [-1.612, 3.211, -10.147], [-6.512, 0.61, -9.474], [-6.536, 2.593, -9.392], [-3.198, 0.593, -9.37], [-9.671, 0.619, -9.242], [-9.657, 2.585, -9.251], [-3.272, 2.566, -9.205], [-6.483, 5.221, -7.564], [-6.494, 3.231, -7.533], [-3.242, 5.22, -7.472], [-9.704, 3.234, -7.424], [-9.7, 5.211, -7.388], [-3.246, 3.241, -7.404], [-4.883, 0.625, -6.584], [-8.052, 0.624, -6.54], [-1.63, 0.624, -6.53], [-4.902, 2.608, -6.53], [-8.068, 2.601, -6.517], [-1.614, 2.6, -6.5], [-4.862, 0.014, -4.685], [-4.863, 3.253, -4.68], [-1.622, 0.003, -4.65], [-1.618, 3.252, -4.657], [-8.091, 0.005, -4.66], [-8.094, 3.25, -4.671], [-6.478, 2.62, -3.74], [-6.478, 0.64, -3.74], [-3.239, 2.62, -3.74], [-3.239, 0.64, -3.74], [0.0, 2.62, -3.74], [0.0, 0.64, -3.74], [-3.239, 0.008, -1.87], [-3.239, 3.253, -1.87], [0.0, 0.008, -1.87], [0.0, 3.253, -1.87], [-6.478, 0.008, -1.87], [-6.478, 3.253, -1.87], [-4.858, 2.62, -0.935], [-4.858, 0.64, -0.935], [-1.619, 2.62, -0.935], [-1.619, 0.64, -0.935], [-8.097, 2.62, -0.935], [-8.097, 0.64, -0.935], [-1.619, 0.008, 0.935], [-1.619, 3.253, 0.935], [-8.097, 0.008, 0.935], [-8.097, 3.253, 0.935], [-4.858, 0.008, 0.935], [-4.858, 3.253, 0.935], [-3.239, 2.62, 1.87], [-3.239, 0.64, 1.87], [0.0, 2.62, 1.87], [0.0, 0.64, 1.87], [-6.478, 2.62, 1.87], [-6.478, 0.64, 1.87], [0.0, 0.008, 3.74], [0.0, 3.253, 3.74], [-6.478, 0.008, 3.74], [-6.478, 3.253, 3.74], [-3.239, 0.008, 3.74], [-3.239, 3.253, 3.74], [-1.611, 2.619, 4.648], [-1.609, 0.644, 4.648], [-8.099, 2.624, 4.701], [-8.1, 0.629, 4.721], [-4.865, 2.62, 4.645], [-4.866, 0.647, 4.64], [-4.929, 5.223, 6.479], [-1.529, 5.221, 6.488], [-4.911, 3.249, 6.519], [-1.556, 3.247, 6.521], [-8.114, 5.227, 6.597], [-8.11, 3.236, 6.601], [-3.231, 0.656, 7.238], [-3.235, 2.617, 7.311], [-6.475, 0.622, 7.528], [-6.482, 2.61, 7.524], [-0.006, 2.607, 7.563], [-0.01, 0.613, 7.591], [-3.2, 5.196, 9.004], [-3.222, 3.255, 9.158], [-6.407, 5.213, 9.395], [-6.439, 3.225, 9.428], [-0.06, 3.215, 9.466], [-0.065, 5.212, 9.486], [-4.696, 0.644, 10.158], [-4.746, 2.673, 10.283], [-1.799, 0.612, 10.261], [-8.061, 0.594, 10.314], [-8.098, 2.664, 10.415], [-1.752, 2.651, 10.359], [-3.364, 0.356, 11.854], [-7.836, 0.234, 12.458], [-3.326, 3.009, 12.531], [-8.199, 2.902, 12.925], [-0.948, 2.365, 13.236], [-5.724, 2.538, 13.268], [-5.141, -0.067, 13.819], [-0.269, -0.18, 13.965], [-3.166, 3.946, 15.123], [-2.435, 1.366, 15.297], [-7.326, 1.193, 15.276], [-8.144, 3.778, 15.418], [-4.929, 1.317, 16.196], [-0.074, 1.22, 16.295], [-0.988, 3.914, 16.56], [-5.78, 3.998, 16.494], [-3.423, 2.776, 17.887], [-8.264, 2.749, 17.956], [-2.546, 0.247, 17.991], [-7.356, 0.226, 18.024], [-0.934, 2.821, 19.003], [-5.776, 2.825, 18.976], [-4.877, 0.14, 19.124], [-0.014, 0.142, 19.105], [-2.438, 1.271, 20.562], [-7.314, 1.279, 20.576], [-3.346, 3.823, 20.651], [-8.221, 3.805, 20.689], [-4.944, 1.182, 21.638], [-0.084, 1.194, 21.674], [-0.974, 3.876, 21.733], [-5.854, 3.878, 21.735], [-3.383, 2.731, 23.099], [-8.283, 2.721, 23.256], [-2.493, 0.192, 23.388], [-7.376, 0.162, 23.365]]}, "structure_relaxed_in_r2scan": {"lattice_angstrom": [[0.0, 5.226, 0.0], [-9.716, 0.0, 0.0], [3.424, -1.426, 39.942]], "species": ["Sn", "Rh", "Sn", "Rh", "Rh", "Rh", "Sn", "Sn", "Rh", "Rh", "Sn", "Sn", "Sn", "Zn", "Zn", "O", "Zn", "O", "O", "O", "Zn", "O", "O", "Zn", "Zn", "Zn", "O", "Zn", "O", "Zn", "O", "O", "O", "O", "Zn", "Zn", "Zn", "Zn", "O", "Zn", "O", "Zn", "O", "Zn", "O", "Zn", "O", "Zn", "O", "Zn", "O", "Zn", "O", "Zn", "O", "Zn", "O", "Zn", "O", "Zn", "O", "Zn", "O", "Zn", "O", "Zn", "O", "Zn", "O", "Zn", "O", "Zn", "O", "Zn", "O", "Zn", "O", "Zn", "O", "Zn", "O", "Zn", "O", "Zn", "O", "Zn", "Zn", "O", "O", "Zn", "O", "O", "Zn", "O", "Zn", "Zn", "O", "Zn", "O", "Zn", "O", "O", "Zn", "O", "Zn", "O", "O", "Zn", "Zn", "Sn", "Sn", "Rh", "Rh", "Sn", "Sn", "Rh", "Rh", "Sn", "Rh", "Rh", "Sn", "Sn", "Sn", "Rh", "Rh", "Rh", "Rh", "Sn", "Sn", "Sn", "Sn", "Rh", "Rh", "Rh", "Rh", "Sn", "Sn", "Sn", "Sn", "Rh", "Rh", "Rh", "Rh", "Sn", "Sn"], "cartesian_positions_angstrom": [[-9.01, 4.314, -15.583], [-8.318, 1.602, -15.596], [-4.421, 4.315, -15.547], [-3.464, 1.728, -15.503], [-0.861, 2.821, -14.206], [-6.319, 3.042, -14.068], [-2.041, 5.113, -13.986], [-7.001, 0.459, -13.38], [-4.477, 0.38, -13.037], [-9.511, 0.47, -12.676], [-8.508, 3.035, -12.481], [-4.524, 3.022, -12.269], [-1.87, 2.075, -11.947], [-8.187, 0.108, -10.462], [-4.835, 0.111, -10.46], [-8.141, 3.258, -10.348], [-1.483, 5.187, -10.311], [-4.862, 3.272, -10.177], [-1.606, 3.236, -10.139], [-6.509, 0.617, -9.476], [-6.534, 2.603, -9.406], [-3.201, 0.603, -9.376], [-9.675, 0.627, -9.227], [-9.658, 2.59, -9.258], [-3.272, 2.584, -9.222], [-6.485, 5.224, -7.585], [-6.495, 3.237, -7.527], [-3.24, 5.224, -7.496], [-9.705, 3.236, -7.413], [-9.699, 5.21, -7.396], [-3.246, 3.245, -7.402], [-4.883, 0.625, -6.583], [-8.048, 0.624, -6.533], [-1.634, 0.623, -6.524], [-4.902, 2.609, -6.541], [-8.067, 2.6, -6.523], [-1.616, 2.598, -6.508], [-4.862, 0.013, -4.699], [-4.864, 3.253, -4.676], [-1.623, 0.001, -4.659], [-1.618, 3.251, -4.652], [-8.089, 0.003, -4.668], [-8.094, 3.25, -4.664], [-6.478, 2.62, -3.74], [-6.478, 0.64, -3.74], [-3.239, 2.62, -3.74], [-3.239, 0.64, -3.74], [0.0, 2.62, -3.74], [0.0, 0.64, -3.74], [-3.239, 0.008, -1.87], [-3.239, 3.253, -1.87], [0.0, 0.008, -1.87], [0.0, 3.253, -1.87], [-6.478, 0.008, -1.87], [-6.478, 3.253, -1.87], [-4.858, 2.62, -0.935], [-4.858, 0.64, -0.935], [-1.619, 2.62, -0.935], [-1.619, 0.64, -0.935], [-8.097, 2.62, -0.935], [-8.097, 0.64, -0.935], [-1.619, 0.008, 0.935], [-1.619, 3.253, 0.935], [-8.097, 0.008, 0.935], [-8.097, 3.253, 0.935], [-4.858, 0.008, 0.935], [-4.858, 3.253, 0.935], [-3.239, 2.62, 1.87], [-3.239, 0.64, 1.87], [0.0, 2.62, 1.87], [0.0, 0.64, 1.87], [-6.478, 2.62, 1.87], [-6.478, 0.64, 1.87], [0.0, 0.008, 3.74], [0.0, 3.253, 3.74], [-6.478, 0.008, 3.74], [-6.478, 3.253, 3.74], [-3.239, 0.008, 3.74], [-3.239, 3.253, 3.74], [-1.609, 2.615, 4.653], [-1.608, 0.642, 4.639], [-8.1, 2.625, 4.718], [-8.099, 0.63, 4.72], [-4.866, 2.615, 4.649], [-4.867, 0.645, 4.631], [-4.929, 5.219, 6.482], [-1.523, 5.219, 6.491], [-4.913, 3.248, 6.506], [-1.546, 3.247, 6.51], [-8.114, 5.227, 6.612], [-8.11, 3.234, 6.609], [-3.23, 0.653, 7.215], [-3.23, 2.611, 7.303], [-6.471, 0.624, 7.525], [-6.475, 2.611, 7.54], [-0.012, 2.609, 7.589], [-0.011, 0.617, 7.591], [-3.193, 5.203, 8.994], [-3.213, 3.263, 9.121], [-6.394, 5.222, 9.412], [-6.415, 3.232, 9.426], [-0.064, 3.217, 9.482], [-0.075, 5.215, 9.509], [-4.679, 0.652, 10.15], [-4.707, 2.686, 10.286], [-1.805, 0.623, 10.261], [-8.061, 0.626, 10.287], [-8.079, 2.686, 10.394], [-1.782, 2.681, 10.389], [-3.348, 0.364, 11.857], [-7.908, 0.332, 12.431], [-3.329, 3.01, 12.537], [-8.185, 3.006, 12.908], [-0.931, 2.401, 13.25], [-5.731, 2.495, 13.288], [-5.165, -0.106, 13.792], [-0.301, -0.166, 13.952], [-3.213, 3.887, 15.162], [-2.436, 1.291, 15.273], [-7.312, 1.209, 15.267], [-8.166, 3.808, 15.418], [-4.931, 1.272, 16.221], [-0.08, 1.218, 16.317], [-0.989, 3.923, 16.551], [-5.802, 3.975, 16.494], [-3.427, 2.777, 17.852], [-8.272, 2.746, 17.94], [-2.543, 0.245, 18.004], [-7.36, 0.224, 18.042], [-0.946, 2.834, 18.998], [-5.776, 2.821, 18.978], [-4.882, 0.147, 19.119], [-0.018, 0.157, 19.117], [-2.452, 1.268, 20.555], [-7.313, 1.262, 20.582], [-3.354, 3.824, 20.658], [-8.221, 3.793, 20.697], [-4.943, 1.168, 21.657], [-0.103, 1.202, 21.68], [-0.973, 3.882, 21.736], [-5.857, 3.852, 21.764], [-3.352, 2.744, 23.091], [-8.283, 2.702, 23.27], [-2.49, 0.203, 23.437], [-7.387, 0.163, 23.357]]}}], "notes_on_the_results": {"notes": ["at electron barriers under 0.37 eV the Fermi level is inside r²SCAN's own conduction band, whose electrons may hold the barrier up", "the search could add or remove atoms at the chemical potentials given, as if from a reservoir, and the interface energy includes what that gained; had the two crystals been their only source, with pure elements left over, the same cells would give 1.28 J/m², or less if those elements reacted in turn"]}, "run_times": ["structure search with the learned potential PET-MAD, 2 runs (142 to 145 atoms): 446 to 775 s each on 16 vCPUs (AMD EPYC, Intel Xeon).", "r²SCAN relaxation in our DFT code, 2 runs (142 to 145 atoms): 148 to 196 s each on 16 vCPUs (AMD EPYC).", "r²SCAN single point in our DFT code (142 atoms): 698 s on 16 vCPUs (AMD EPYC).", "r²SCAN single point in our DFT code (145 atoms): 544 s on 16 vCPUs (Intel Xeon)."]}